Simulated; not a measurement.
{"formula": "CrFe2Zn", "space_group": "Cmm2", "property": "relaxed structure and formation energy", "method": {"name": "r²SCAN", "program": "dft", "known_error": "On magnetic metals in our tests, it missed measured formation enthalpies by 0.08 eV per atom and volumes by 2% on average. Its competing phases and elements may have used any of our builds. Put on one zero, their energies agreed within 0.13 meV per atom in nine of ten, but about one magnetic run in fifty ended in another state."}, "notes": ["A learned potential took the relaxation's first steps, and DFT finished it. No distortion of lower symmetry was looked for, except any that an order of spins or orbitals brings, so the crystal may be unstable against one.", "The hull is built from a list of measured and predicted phases of these elements, in the same method. Most of those were relaxed by a learned potential and then loosely by DFT, which in a few left the potential's cell as it was.", "In our tests the cohesive energies of 22 transition metals missed by 0.4 eV per atom on average, and a compound carries its elements' errors in proportion.", "The states at the Fermi level are averaged over about 0.1 eV.", "A label such as Fe1 counts that element's sites, in the structure's order.", "r²SCAN puts the magnetic metals Cr, Fe and Co too low in energy beside many of their compounds, so one that has been made can seem unstable, most of all where that element is among its competing phases. In our tests, the formation energies of CoSb, Co₂P, Zr₂Co, HfCo₂, FeGe, FeSi and Cr₃Si lay about 0.1 to 0.2 eV per atom above measured ones, but those of Pt's alloys with Cr or Fe (CrPt₃, FePt, FePt₃ and Fe₃Pt) lay about as far below.", "r²SCAN can give a metal moments that are too large, or that the real one lacks, and can choose the wrong order."], "caution": "Some of these results are doubtful; see the notes after them.", "values": {"formation_energy_eV_per_atom": 0.158, "energy_above_hull_meV_per_atom": 201, "cohesive_energy_eV_per_atom": 3.41, "band_gap_eV": 0.0, "states_at_fermi_level_per_eV_per_atom": 0.56, "unenhanced_sommerfeld_coefficient_mJ_per_K2_per_mol_of_atoms": 1.32, "density_g_per_cm3": 7.93, "volume_Å3_per_atom": 11.99, "magnetic_order": "ferrimagnetic", "kind_of_order_is_decided_in_this_method": false, "net_moment_μB_per_formula_unit": 4.46, "dimensions_of_bonding": 3, "is_polar": true, "nearest_neighbours_Å": {"Cr–Fe": 2.47, "Fe–Fe": 2.47, "Zn–Zn": 2.47}, "neighbours": {"Cr": "4 Fe (2 at 2.47 and 2 at 2.80 Å), 6 Cr (4 at 2.47 and 2 at 2.96 Å) and 4 Zn (2 at 2.59 and 2 at 2.91 Å)", "Fe1": "8 Fe (4 at 2.47, 2 at 2.48 and 2 at 2.81 Å) and 4 Zn (2 at 2.57 and 2 at 2.89 Å)", "Fe2": "4 Cr (2 at 2.47 and 2 at 2.80 Å) and 8 Fe (4 at 2.47, 2 at 2.48 and 2 at 2.81 Å)", "Zn": "4 Zn at 2.47 Å, 4 Fe (2 at 2.57 and 2 at 2.89 Å) and 4 Cr (2 at 2.59 and 2 at 2.91 Å)"}, "lowest_mixture_of_other_formulas": [{"formula": "Fe", "share_of_atoms": 0.5}, {"formula": "CrZn2", "space_group": "P6_3/mmc", "share_of_atoms": 0.375, "formation_energy_eV_per_atom": -0.114, "structure_is_by_analogy": true}, {"formula": "Cr", "share_of_atoms": 0.125}], "energy_above_that_mixture_meV_per_atom": 201}, "structure": {"cell": {"a": 2.956, "b": 3.962, "c": 8.192}, "sites": [["Cr", "2a", 0, 0, 0], ["Fe", "2a", 0, 0, 0.4838], ["Fe", "2b", 0, 0.5, 0.2412], ["Zn", "2b", 0, 0.5, 0.7403]], "relaxed_in": "r²SCAN", "before_relaxation": {"source": "a calculated one from the Alexandria database", "space_group": "Cmm2", "cell": {"a": 2.946, "b": 3.987, "c": 8.186}, "sites": [["Cr", "2a", 0, 0, 0], ["Fe", "2a", 0, 0, 0.4777], ["Fe", "2b", 0, 0.5, 0.2378], ["Zn", "2b", 0, 0.5, 0.7352]]}}, "notes_on_the_results": {"notes": ["The formation energy is relative to antiferromagnetic bcc Cr, ferromagnetic bcc Fe and hcp Zn.", "Another structure of this formula, one built by analogy with a form of CrFe₂Be, in space group Fm-3m, lies 52 meV per atom above the crystal.", "The magnetic order is undecided, since the lowest states are too close to rank with confidence."]}, "run_times": {"relaxation_and_ground_state": ["The learned potential PET-OMat, first guess at the structure, which DFT may not use (4 atoms): 8 s on 4 vCPUs (Intel Xeon).", "r²SCAN single point (4 atoms, 243 k-points, spin-polarised): 42 s on 4 vCPUs (Intel Xeon).", "r²SCAN relaxation, 8 runs (spin-polarised): from 17 s (4 atoms, 1,024 k-points, 6 steps) to 51 s (8 atoms, 2,116 k-points, 5 steps) on 16 vCPUs (Intel Xeon), summing to 4.3 min.", "r²SCAN single point, 27 runs (light settings): from 12 s (4 atoms, 648 k-points) to 76 s (8 atoms, 392 k-points, spin-polarised) on 4 vCPUs (Intel Xeon), summing to 12 min.", "r²SCAN single point, 7 runs (spin-polarised): from 17 s (8 atoms, 384 k-points, light settings) to 45 s (8 atoms, 2,116 k-points) on 16 vCPUs (Intel Xeon), summing to 3.6 min.", "r²SCAN single point with band energies (4 atoms, 4,232 k-points, bands at 742 k-points, spin-polarised): 45 s on 16 vCPUs (Intel Xeon).", "Together these used 3.2 vCPU-hours."]}}